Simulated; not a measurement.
{"formula": "MgPtCuAl", "space_group": "F-43m", "property": "plasma frequency and Fermi velocity", "method": {"name": "r²SCAN", "program": "The DFT code and BoltzTraP2 26.3.1", "known_error": "In our tests on 28 metals, its plasma frequencies missed the measured ones by 13% in the median and were mostly too high, most of all in the magnets Fe and FeSn, at 1.7 and 2.6 times the measured."}, "notes": ["BoltzTraP2 interpolated the bands from 120 irreducible k-points. The sums over the Fermi surface are at 300 K, without spin–orbit coupling. The plasma frequency is Drude's, unscreened. All electrons are taken to have one mean free path λ, which isn't calculated. Correlations that make electrons heavier are left out."], "structure": {"cell": {"a": 6.124}, "sites": [["Mg", "4a", 0, 0, 0], ["Pt", "4c", 0.25, 0.25, 0.25], ["Cu", "4d", 0.75, 0.75, 0.75], ["Al", "4b", 0.5, 0.5, 0.5]], "relaxed_in": "r²SCAN", "starting_structure": "a calculated one from the Open Quantum Materials Database"}, "values": {"plasma_frequency_eV": 8.07, "rms_fermi_velocity_1e5_m_per_s": 11.4, "resistivity_times_mean_free_path_1e-16_ohm_m2": 8.64}, "ground_state": {"method": "r²SCAN", "program": "dft", "energy_above_hull_meV_per_atom": 44, "magnetic_order": "none"}, "notes_on_the_results": {"notes": ["On their own k-mesh, these sums have 0.28 states per eV and atom at the Fermi level."]}, "run_times": {"this_property": ["r²SCAN single point with band energies, 3 runs (4 atoms, 9×9×9 k-mesh): from 6 s (bands at 56 k-points) to 15 s (bands at 320 k-points) on 4 vCPUs (AMD EPYC), summing to 28 s.", "BoltzTraP2, band interpolation and Boltzmann transport, 2 runs (4 atoms, 3 bands): 10 s (56 irreducible k-points) and 10 s (120 irreducible k-points) on 4 vCPUs (AMD EPYC).", "Together these used 3.2 vCPU-minutes."]}}